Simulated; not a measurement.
{"formula": "Mg5(CO3)4(OH)2·4H2O", "space_group": "P2_1/c", "property": "band gap", "method": {"name": "HSE06, without phonons or spin–orbit coupling, but for the values that name the coupling", "program": "dft"}, "notes": ["Coordinates of k are in the reciprocal axes of the conventional cell."], "structure": {"cell": {"a": 9.973, "b": 8.947, "c": 8.282, "beta": 114.03}, "sites": [["Mg", "2a", 0, 0, 0], ["Mg", "4e", 0.3442, 0.062, 0.9919], ["Mg", "4e", 0.3453, 0.0683, 0.3621], ["H", "4e", 0.1352, 0.5888, 0.8779], ["H", "4e", 0.1518, 0.6435, 0.3141], ["H", "4e", 0.2321, 0.6289, 0.6263], ["H", "4e", 0.2406, 0.582, 0.0846], ["H", "4e", 0.3087, 0.7067, 0.366], ["C", "4e", 0.0817, 0.2248, 0.7642], ["C", "4e", 0.474, 0.171, 0.7359], ["O", "4e", 0.0054, 0.1815, 0.1477], ["O", "4e", 0.0188, 0.1102, 0.7937], ["O", "4e", 0.2222, 0.2416, 0.8528], ["O", "4e", 0.2244, 0.5216, 0.6211], ["O", "4e", 0.2382, 0.5725, 0.9663], ["O", "4e", 0.2473, 0.6217, 0.3076], ["O", "4e", 0.4322, 0.193, 0.2172], ["O", "4e", 0.4913, 0.099, 0.8777], ["O", "4e", 0.5016, 0.1074, 0.6134]], "relaxed_in": "r²SCAN+rVV10", "starting_structure": "a measured one from the Crystallography Open Database"}, "values": {"band_gap_eV": 6.54, "gap_type": "indirect, but nearly direct", "valence_top_at": "zone-boundary point k = (0.5, 0, 0)", "conduction_bottom_at": "Γ", "least_direct_gap_eV": 6.56, "least_direct_gap_at": "Γ", "band_gap_with_spin_orbit_eV": 6.54}, "ground_state": {"method": "r²SCAN+rVV10", "program": "dft", "energy_above_hull_meV_per_atom": 11, "band_gap_eV": 5.15, "magnetic_order": "none"}, "notes_on_the_results": {"notes": ["Spin–orbit coupling doesn't change the gap in r²SCAN on this structure, and so is taken not to change HSE06's."], "on_the_method": {"known_error": "In our tests on 19 crystals other than halides to which it gave over 6 eV, HSE06 missed the measured gap, mostly an edge of absorption, by 0.65 eV on average, and was usually too narrow."}}, "run_times": {"this_property": ["HSE06 single point with band energies (74 atoms, 12 k-points, bands at 6 k-points): 45 s on 32 vCPUs (Intel Xeon).", "r²SCAN single point, 2 runs (74 atoms): 5 s (16 k-points) and 32 s (60 k-points) on 16 vCPUs.", "r²SCAN single point with band energies, 2 runs (74 atoms, 16 k-points): 10 s (bands at 20 k-points) and 18 s (bands at 50 k-points) on 16 vCPUs (AMD EPYC).", "r²SCAN+SOC single point with band energies (74 atoms, 16 k-points, with a search for the band edges over many further k-points): 25 s on 16 vCPUs (AMD EPYC).", "Together these used 48 vCPU-minutes.", "Of these, the runs added for a study of the band edges with spin–orbit coupling (methods run: r²SCAN, r²SCAN+SOC) used 24 vCPU-minutes.", "A calculation may also rest on runs that weren't added for it."]}}